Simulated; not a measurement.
{"formula": "Ni2S3", "space_group": "R-3c", "property": "plasma frequency and Fermi velocity", "method": {"name": "r²SCAN", "program": "The DFT code and BoltzTraP2 26.3.1", "known_error": "In our tests on 28 metals, its plasma frequencies missed the measured ones by 13% in the median and were mostly too high, most of all in the magnets Fe and FeSn, at 1.7 and 2.6 times the measured."}, "notes": ["BoltzTraP2 interpolated the bands from 8672 irreducible k-points. The sums over the Fermi surface are at 300 K, without spin–orbit coupling. The plasma frequency is Drude's, unscreened. All electrons are taken to have one mean free path λ, which isn't calculated. Correlations that make electrons heavier are left out.", "These are the figures of the magnetic order that is given, and can change much with that order.", "The remaining notes are on the crystal's structure and ground state.", "Without a U, r²SCAN can turn an insulating sulfide or selenide with moments into a metal, as r²SCAN did GaV₄S₈ in our tests, though most such metals had no gap in HSE06 either."], "caution": "The crystal's structure or ground state is in some doubt; see the notes after the results.", "structure": {"cell": {"a": 5.79, "c": 15.363}, "sites": [["Ni", "12c", 0, 0, 0.1529], ["S", "18e", 0.3058, 0, 0.25]], "relaxed_in": "r²SCAN", "starting_structure": "a calculated one from the Alexandria database"}, "values": {"plasma_frequency_eV": 2.07, "rms_fermi_velocity_1e5_m_per_s": 2.8, "resistivity_times_mean_free_path_1e-16_ohm_m2": 35.7, "lowest_plasma_frequency_eV": 1.95, "highest_plasma_frequency_eV": 2.29, "resistivity_times_mean_free_path_along_best_axis_1e-16_ohm_m2": 32.1, "resistivity_times_mean_free_path_along_worst_axis_1e-16_ohm_m2": 37.8}, "ground_state": {"method": "r²SCAN", "program": "dft", "energy_above_hull_meV_per_atom": 94, "magnetic_order": "antiferromagnetic"}, "notes_on_the_results": {"notes": ["The plasma frequency is 1.95 eV in the ab plane and 2.29 along c, with a root mean square of 2.07. On their own k-mesh, these sums have 0.31 states per eV and atom at the Fermi level.", "The resistivity times λ is 37.8 × 10⁻¹⁶ Ω m² in the ab plane and 32.1 along c, with a harmonic mean of 35.7.", "The remaining notes are on the crystal's structure and ground state.", "DFT often gives a metal weak moments that the real one lacks, so this one's may not be real."]}, "run_times": {"this_property": ["r²SCAN single point with band energies, 28 runs (10 atoms, 9×9×9 k-mesh, spin-polarised): from 13 s (bands at 65 k-points) to 98 s (bands at 667 k-points) on 16 vCPUs, summing to 15 min.", "BoltzTraP2, band interpolation and Boltzmann transport, 5 runs (10 atoms, 10 bands): from 6 s (65 irreducible k-points) to 98 s (3,009 irreducible k-points) on 4 vCPUs (AMD EPYC), summing to 2.1 min.", "BoltzTraP2, band interpolation and Boltzmann transport (10 atoms, 10 bands, 8,672 irreducible k-points): 5.5 min on 32 vCPUs (AMD EPYC).", "Together these used 7.2 vCPU-hours."]}}